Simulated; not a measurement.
{"series": "Sb adatoms at steps of Rh", "what_changes": "the step", "about": "These values are gathered from the members' own records, and the series may have further members that aren't given here. A pair of members is compared in the methods that have both. The methods disagree on it if two put it in opposite orders, each by more than any stated margin, and it's otherwise too close to tell if one is within that margin. Signs are counted likewise. A percentage is null where the mean size is within the margin. Agreement between methods doesn't show that they're right.", "quantities": [{"quantity": "barrier for hopping along the step's foot, in eV", "methods_and_checks": ["Plane-wave PAW in the DFT code. Sites and paths were searched on a learned potential that was corrected to each member's first method, and were converged in every semilocal one, while any hybrid's values are single points. The steps lie only four to six rows apart, and wider terraces weren't tried. That, the slab's thinness and its k-mesh can each move a small value by a large part of itself. A barrier for hopping is the highest saddle on the lowest route that was found from the adatom's lowest site to a copy of it, less that site's energy. Against 5 measured barriers along steps, r²SCAN+rVV10's median error is 35% (0.27 eV), and against 10 measured Ehrlich–Schwoebel barriers it is 0.15 eV (120% of their mean size), with 0.68 eV the worst. PBEsol's are 39% and 136%, and RPBE's 30% and 98%. Always guessing the median measured value would err by 18% and 0.05 eV (44%), so both miss our marks. It was noticed afterwards that one measured descent probably counts from a trap at the step's brink. Counted so, r²SCAN+rVV10's median error falls to 0.10 eV (85%), which still misses. Real steps have kinks, at which descent can be easier."], "members": [{"member": "a B step (with a triangular microfacet) of Rh(111)", "note": "Its own record lists a doubt.", "PBEsol": 0.643, "r²SCAN+rVV10": 0.618, "RPBE": 0.547}, {"member": "a close-packed step of Rh(100)", "note": "Its own record lists a doubt.", "PBEsol": 0.614, "r²SCAN+rVV10": 0.632, "RPBE": 0.555}, {"member": "an A step (with a square microfacet) of Rh(111)", "note": "Its own record lists a doubt.", "PBEsol": 0.564, "r²SCAN+rVV10": 0.555, "RPBE": 0.511}], "agreement": {"margin": 0.02, "all methods": {"on_each_member's_sign": {"agree": 3, "disagree": 0}, "on_each_pair's_order": {"agree": 2, "disagree": 0, "too_close_to_tell": 1}}, "r²SCAN+rVV10 against PBEsol": {"on_each_member's_sign": {"agree": 3, "disagree": 0}, "on_each_pair's_order": {"agree": 2, "disagree": 0, "too_close_to_tell": 1}, "mean_difference": -0.00533, "mean_absolute_difference_as_percent_of_the_mean_size": 2.9, "mean_absolute_difference_in_changes_between_members_as_percent_of_their_mean_size": 54.4}, "RPBE against PBEsol": {"on_each_member's_sign": {"agree": 3, "disagree": 0}, "on_each_pair's_order": {"agree": 2, "disagree": 0, "too_close_to_tell": 1}, "mean_difference": -0.0693, "mean_absolute_difference_as_percent_of_the_mean_size": 11.4, "mean_absolute_difference_in_changes_between_members_as_percent_of_their_mean_size": 54.4}}}, {"quantity": "Ehrlich–Schwoebel barrier, by a hop, in eV", "methods_and_checks": ["Plane-wave PAW in the DFT code. Sites and paths were searched on a learned potential that was corrected to each member's first method, and were converged in every semilocal one, while any hybrid's values are single points. The steps lie only four to six rows apart, and wider terraces weren't tried. That, the slab's thinness and its k-mesh can each move a small value by a large part of itself. An Ehrlich–Schwoebel barrier is the descent's saddle less that of the terrace's hop. Against 5 measured barriers along steps, r²SCAN+rVV10's median error is 35% (0.27 eV), and against 10 measured Ehrlich–Schwoebel barriers it is 0.15 eV (120% of their mean size), with 0.68 eV the worst. PBEsol's are 39% and 136%, and RPBE's 30% and 98%. Always guessing the median measured value would err by 18% and 0.05 eV (44%), so both miss our marks. It was noticed afterwards that one measured descent probably counts from a trap at the step's brink. Counted so, r²SCAN+rVV10's median error falls to 0.10 eV (85%), which still misses. Real steps have kinks, at which descent can be easier."], "members": [{"member": "a B step (with a triangular microfacet) of Rh(111)", "note": "Its own record lists a doubt.", "PBEsol": 0.572, "r²SCAN+rVV10": 0.581, "RPBE": 0.487}, {"member": "a close-packed step of Rh(100)", "note": "Its own record lists a doubt.", "PBEsol": 0.422, "r²SCAN+rVV10": 0.459, "RPBE": 0.333}, {"member": "an A step (with a square microfacet) of Rh(111)", "note": "Its own record lists a doubt.", "PBEsol": 0.456, "r²SCAN+rVV10": 0.482, "RPBE": 0.381}], "agreement": {"margin": 0.02, "all methods": {"on_each_member's_sign": {"agree": 3, "disagree": 0}, "on_each_pair's_order": {"agree": 3, "disagree": 0}}, "r²SCAN+rVV10 against PBEsol": {"on_each_member's_sign": {"agree": 3, "disagree": 0}, "on_each_pair's_order": {"agree": 3, "disagree": 0}, "mean_difference": 0.024, "mean_absolute_difference_as_percent_of_the_mean_size": 5.0, "mean_absolute_difference_in_changes_between_members_as_percent_of_their_mean_size": 18.7}, "RPBE against PBEsol": {"on_each_member's_sign": {"agree": 3, "disagree": 0}, "on_each_pair's_order": {"agree": 3, "disagree": 0}, "mean_difference": -0.083, "mean_absolute_difference_as_percent_of_the_mean_size": 17.2, "mean_absolute_difference_in_changes_between_members_as_percent_of_their_mean_size": 9.3}}}, {"quantity": "Ehrlich–Schwoebel barrier, by exchange, in eV", "methods_and_checks": ["Plane-wave PAW in the DFT code. Sites and paths were searched on a learned potential that was corrected to each member's first method, and were converged in every semilocal one, while any hybrid's values are single points. The steps lie only four to six rows apart, and wider terraces weren't tried. That, the slab's thinness and its k-mesh can each move a small value by a large part of itself. An Ehrlich–Schwoebel barrier is the descent's saddle less that of the terrace's hop. Against 5 measured barriers along steps, r²SCAN+rVV10's median error is 35% (0.27 eV), and against 10 measured Ehrlich–Schwoebel barriers it is 0.15 eV (120% of their mean size), with 0.68 eV the worst. PBEsol's are 39% and 136%, and RPBE's 30% and 98%. Always guessing the median measured value would err by 18% and 0.05 eV (44%), so both miss our marks. It was noticed afterwards that one measured descent probably counts from a trap at the step's brink. Counted so, r²SCAN+rVV10's median error falls to 0.10 eV (85%), which still misses. Real steps have kinks, at which descent can be easier."], "members": [{"member": "a B step (with a triangular microfacet) of Rh(111)", "note": "Its own record lists a doubt.", "PBEsol": 0.415, "r²SCAN+rVV10": 0.339, "RPBE": 0.358}, {"member": "a close-packed step of Rh(100)", "note": "Its own record lists a doubt.", "PBEsol": 0.534, "r²SCAN+rVV10": 0.457, "RPBE": 0.43}, {"member": "an A step (with a square microfacet) of Rh(111)", "note": "Its own record lists a doubt.", "PBEsol": 0.553, "r²SCAN+rVV10": 0.528, "RPBE": 0.462}], "agreement": {"margin": 0.02, "all methods": {"on_each_member's_sign": {"agree": 3, "disagree": 0}, "on_each_pair's_order": {"agree": 2, "disagree": 0, "too_close_to_tell": 1}}, "r²SCAN+rVV10 against PBEsol": {"on_each_member's_sign": {"agree": 3, "disagree": 0}, "on_each_pair's_order": {"agree": 2, "disagree": 0, "too_close_to_tell": 1}, "mean_difference": -0.0593, "mean_absolute_difference_as_percent_of_the_mean_size": 11.9, "mean_absolute_difference_in_changes_between_members_as_percent_of_their_mean_size": 37.7}, "RPBE against PBEsol": {"on_each_member's_sign": {"agree": 3, "disagree": 0}, "on_each_pair's_order": {"agree": 2, "disagree": 0, "too_close_to_tell": 1}, "mean_difference": -0.084, "mean_absolute_difference_as_percent_of_the_mean_size": 16.8, "mean_absolute_difference_in_changes_between_members_as_percent_of_their_mean_size": 34.1}}}, {"quantity": "energy at the step's foot, from the terrace, in eV", "methods_and_checks": ["Plane-wave PAW in the DFT code. Sites and paths were searched on a learned potential that was corrected to each member's first method, and were converged in every semilocal one, while any hybrid's values are single points. The steps lie only four to six rows apart, and wider terraces weren't tried. That, the slab's thinness and its k-mesh can each move a small value by a large part of itself. It is negative where the step's foot binds the adatom more strongly than the terrace does. It wasn't checked against measurements."], "members": [{"member": "a B step (with a triangular microfacet) of Rh(111)", "note": "Its own record lists a doubt.", "PBEsol": -0.781, "r²SCAN+rVV10": -0.739, "RPBE": -0.575}, {"member": "a close-packed step of Rh(100)", "note": "Its own record lists a doubt.", "PBEsol": -0.227, "r²SCAN+rVV10": -0.213, "RPBE": -0.131}, {"member": "an A step (with a square microfacet) of Rh(111)", "note": "Its own record lists a doubt.", "PBEsol": -1.05, "r²SCAN+rVV10": -1.002, "RPBE": -0.827}], "agreement": {"margin": 0.02, "all methods": {"on_each_member's_sign": {"agree": 3, "disagree": 0}, "on_each_pair's_order": {"agree": 3, "disagree": 0}}, "r²SCAN+rVV10 against PBEsol": {"on_each_member's_sign": {"agree": 3, "disagree": 0}, "on_each_pair's_order": {"agree": 3, "disagree": 0}, "mean_difference": 0.0347, "mean_absolute_difference_as_percent_of_the_mean_size": 5.1, "mean_absolute_difference_in_changes_between_members_as_percent_of_their_mean_size": 4.1}, "RPBE against PBEsol": {"on_each_member's_sign": {"agree": 3, "disagree": 0}, "on_each_pair's_order": {"agree": 3, "disagree": 0}, "mean_difference": 0.175, "mean_absolute_difference_as_percent_of_the_mean_size": 25.5, "mean_absolute_difference_in_changes_between_members_as_percent_of_their_mean_size": 15.4}}}, {"quantity": "adsorption energy at the step's foot, in eV", "methods_and_checks": ["Plane-wave PAW in the DFT code. Sites and paths were searched on a learned potential that was corrected to each member's first method, and were converged in every semilocal one, while any hybrid's values are single points. The steps lie only four to six rows apart, and wider terraces weren't tried. That, the slab's thinness and its k-mesh can each move a small value by a large part of itself. An adsorption energy is from the clean slab and the free atom, and is negative where the atom binds. Against 26 measured adsorption energies of metal atoms, nearly all on metals, r²SCAN+rVV10's median error is 26% (0.53 eV; always guessing the measured median gives 15%), and it binds too strongly in 21. That misses our mark of 10%."], "members": [{"member": "a B step (with a triangular microfacet) of Rh(111)", "note": "Its own record lists a doubt.", "PBEsol": -5.785, "r²SCAN+rVV10": -5.546, "RPBE": -4.565}, {"member": "a close-packed step of Rh(100)", "note": "Its own record lists a doubt.", "PBEsol": -6.012, "r²SCAN+rVV10": -5.801, "RPBE": -4.795}, {"member": "an A step (with a square microfacet) of Rh(111)", "note": "Its own record lists a doubt.", "PBEsol": -6.04, "r²SCAN+rVV10": -5.806, "RPBE": -4.808}], "agreement": {"margin": 0.02, "all methods": {"on_each_member's_sign": {"agree": 3, "disagree": 0}, "on_each_pair's_order": {"agree": 2, "disagree": 0, "too_close_to_tell": 1}}, "r²SCAN+rVV10 against PBEsol": {"on_each_member's_sign": {"agree": 3, "disagree": 0}, "on_each_pair's_order": {"agree": 2, "disagree": 0, "too_close_to_tell": 1}, "mean_difference": 0.228, "mean_absolute_difference_as_percent_of_the_mean_size": 3.8, "mean_absolute_difference_in_changes_between_members_as_percent_of_their_mean_size": 11.0}, "RPBE against PBEsol": {"on_each_member's_sign": {"agree": 3, "disagree": 0}, "on_each_pair's_order": {"agree": 2, "disagree": 0, "too_close_to_tell": 1}, "mean_difference": 1.22, "mean_absolute_difference_as_percent_of_the_mean_size": 20.6, "mean_absolute_difference_in_changes_between_members_as_percent_of_their_mean_size": 5.9}}}]}